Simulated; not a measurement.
{"formula": "RbAuI6", "space_group": "P-1", "property": "electric field gradients and quadrupole couplings", "method": {"name": "r²SCAN+rVV10", "program": "dft", "known_error": "These runs use's own PAW data, which differ from the ground state's."}, "notes": ["The gradients are for atoms at rest. Vzz is the tensor's principal value of largest size. A coupling is the size of eQVzz/h, for the isotope's tabulated quadrupole moment Q (Stone, IAEA, INDC(NDS)-0833, 2021). A site's number counts its element's sites in the structure's order.", "Spin–orbit coupling is left out, which can move the gradients at and beside Au and I. In our tests it moved some heavy elements' by next to nothing, and Bi's in Bi₂Se₃ by over half."], "caution": "The crystal's structure or ground state is in some doubt; see the notes after the results.", "structure": {"cell": {"a": 6.009, "b": 7.524, "c": 7.687, "alpha": 98.57, "beta": 97.78, "gamma": 104.6}, "sites": [["Rb", "1a", 0, 0, 0], ["Au", "1f", 0.5, 0, 0.5], ["I", "2i", 0.2137, 0.5696, 0.1209], ["I", "2i", 0.2662, 0.2367, 0.6149], ["I", "2i", 0.3861, 0.8011, 0.7479]], "relaxed_in": "r²SCAN+rVV10", "starting_structure": "a guess, made by putting other elements into another crystal's structure, and relaxing or resizing it with learned potentials"}, "values": {"sites": {"Rb": {"Vzz_1e21_V_per_m2": -2.92, "asymmetry": 0.52, "isotope": "87Rb", "quadrupole_coupling_size_MHz": 9.43, "highest_NQR_line_MHz": 4.92}, "Au": {"Vzz_1e21_V_per_m2": 13.1, "asymmetry": 0.56, "Vzz_axis": "at 90° to its shortest bond (to I)", "isotope": "197Au", "quadrupole_coupling_size_MHz": 173, "highest_NQR_line_MHz": 91.2}, "I1": {"Vzz_1e21_V_per_m2": 117, "asymmetry": 0.04, "isotope": "127I", "quadrupole_coupling_size_MHz": 1954, "highest_NQR_line_MHz": 586}, "I2": {"Vzz_1e21_V_per_m2": 76.6, "asymmetry": 0.56, "isotope": "127I", "quadrupole_coupling_size_MHz": 1275, "highest_NQR_line_MHz": 363}, "I3": {"Vzz_1e21_V_per_m2": 86.0, "asymmetry": 0.14, "isotope": "127I", "quadrupole_coupling_size_MHz": 1431, "highest_NQR_line_MHz": 427}}}, "ground_state": {"method": "r²SCAN+rVV10", "program": "dft", "energy_above_hull_meV_per_atom": 6, "magnetic_order": "none"}, "notes_on_the_results": {"notes": ["By Löwdin's projections in the DFT code, Au's d orbitals hold 9.52 electrons, and dxy + dx²−y² − (dxz + dyz)/2 − dz² is −0.37, with z along the axis of Vzz. These counts move charge from anions to cations, so they compare only between sites with like neighbours, and to about 0.03 electron. A positive imbalance makes Vzz more positive, but uneven p orbitals, which aren't counted, often outweigh it.", "The gradient at Au is less sure than the known error says. Those of linear gold(I) were 11 to 38% too small, and those of square-planar gold(III) up to 1.9 mm/s off, most of all where the measured one is near zero.", "The remaining notes are on the crystal's structure and ground state.", "The crystal's relaxation moved far from the starting structure.", "Learned potentials relaxed some other structures of this formula and put them higher, and DFT didn't calculate them, so one may still be lower.", "In our tests on compounds of Rh, Ir, Pd, Pt or Au with oxygen or a halogen, so narrow a gap in r²SCAN+rVV10 was typically 45 to 65% narrower than HSE06's, which may itself be too wide."]}, "run_times": {"this_property": ["r²SCAN+rVV10 single point with electric field gradients (8 atoms, 120 k-points): 52 s on 4 vCPUs (Intel Xeon).", "r²SCAN+rVV10 single point (8 atoms, 120 k-points): 19 s on 16 vCPUs (Intel Xeon).", "Together these used 8.5 vCPU-minutes."]}}